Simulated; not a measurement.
{"formula": "ScZnIn", "space_group": "P6_3/mmc", "property": "electric field gradients and quadrupole couplings", "method": {"name": "r²SCAN", "program": "dft", "known_error": "In our tests on 74 crystals, none a known magnet or with a U, 83 quadrupole couplings lay typically 10% from the measured ones, but small ones can be far off, and in four salts with nearly degenerate d orbitals Fe's Mössbauer splittings were mostly 1.6 to 3 times too large."}, "notes": ["The gradients are for atoms at rest. Vzz is the tensor's principal value of largest size. A coupling is the size of eQVzz/h, for the isotope's tabulated quadrupole moment Q (Stone, IAEA, INDC(NDS)-0833, 2021). A site's number counts its element's sites in the structure's order.", "Spin–orbit coupling is left out, which can move the gradients at and beside In. In our tests it moved some heavy elements' by next to nothing, and Bi's in Bi₂Se₃ by over half.", "The gradients are those of the magnetic state, whose order, uneven filling of the orbitals or slight distortion can give a site a gradient or an asymmetry that the structure's symmetry forbids. Where it makes a site's atoms differ, the largest is given. An NQR line leaves out the hyperfine field of that order, which would split it."], "caution": "Some of these results are doubtful; see the notes after them.", "structure": {"cell": {"a": 4.565, "c": 13.15}, "sites": [["Sc", "2a", 0, 0, 0], ["Sc", "2b", 0, 0, 0.25], ["Zn", "4f", "1/3", "2/3", 0.1346], ["In", "4f", "1/3", "2/3", 0.6201]], "relaxed_in": "r²SCAN", "starting_structure": "a calculated one from the Alexandria database"}, "values": {"sites": {"Sc1": {"Vzz_1e21_V_per_m2": -3.07, "asymmetry": 0.0, "isotope": "45Sc", "quadrupole_coupling_size_MHz": 16.3, "highest_NQR_line_MHz": 3.5}, "Sc2": {"Vzz_1e21_V_per_m2": -2.93, "asymmetry": 0.0, "isotope": "45Sc", "quadrupole_coupling_size_MHz": 15.6, "highest_NQR_line_MHz": 3.34}, "Zn": {"Vzz_1e21_V_per_m2": 3.38, "asymmetry": 0.03, "isotope": "67Zn", "quadrupole_coupling_size_MHz": 9.97, "highest_NQR_line_MHz": 2.99}, "In": {"Vzz_1e21_V_per_m2": 12.4, "asymmetry": 0.01, "Vzz_axis": "along c", "isotope": "115In", "quadrupole_coupling_size_MHz": 231, "highest_NQR_line_MHz": 38.4}}}, "ground_state": {"method": "r²SCAN", "program": "dft", "energy_above_hull_meV_per_atom": 43, "magnetic_order": "antiferromagnetic", "kind_of_order_is_decided_in_this_method": false}, "notes_on_the_results": {"notes": ["By Löwdin's projections, In's p orbital along the axis of Vzz holds 0.90 electrons, and the two across it 1.09 each on average. These counts move charge from anions to cations, so they compare only between sites with like neighbours, and to about 0.03 electron. In our tests an imbalance of under 0.2 electron followed the gradient poorly.", "At Sc1, Sc2 and Zn, a coarser mesh of k-points may change the gradient by up to a quarter, or by 0.04 × 10²¹ V/m² where it is small.", "The remaining notes are on the crystal's structure and ground state.", "The crystal lies 43 meV per atom above another structure of this formula, one from OQMD in space group P6_3mc.", "The magnetic order is undecided, since the lowest states are too close to rank with confidence. DFT often gives a metal weak moments that the real one lacks, so this one's may not be real."]}, "run_times": {"this_property": ["r²SCAN single point with electric field gradients, 2 runs (24 atoms, spin-polarised): 77 s (180 k-points) and 1.9 min (384 k-points) on 16 vCPUs (AMD EPYC).", "r²SCAN single point (24 atoms, 288 k-points, spin-polarised): 2.1 min on 16 vCPUs (AMD EPYC).", "Together these used 85 vCPU-minutes."]}}